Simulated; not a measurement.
{"formula": "Rb3PuF6", "space_group": "P2_1/c", "property": "orbital make-up of the electronic states", "method": {"name": "r²SCAN+U (U = 1 eV on Pu), with Löwdin's projections of the states", "program": "dft", "known_error": "We haven't tested it with a U on an f shell, and without a U another choice of orbitals often changes a share by 10 to 60% of itself, and typically moves a centre by 0.1 eV, or by 0.3 for an early metal's d and 0.7 for a metal's p."}, "notes": ["The DFT code projects the states on free atoms' orbitals, made orthogonal by Löwdin's method, and our own script averages over energy, so counts and shares are approximate.", "A shell's centre is the mean energy of the middle 80% of its filled states, over all its element's atoms, and its marks are the means around their 10% and 90% points. Its count includes its share of the bonds, so a formally empty shell has one too.", "What a shell has below the lowest energy that is counted, as in the 2s bands of N, O and F, is left out, so its count can be short.", "Energies are from the valence-band top, and states are counted down to −12 eV, or −17 for Rb 4p. A shell may have gaps between its marks, so its centre is a mean and needn't be a level. Weight in a distant band can pull a mark far out, and the centre too.", "The U lowers the filled states of the shell that it acts on and raises the empty ones, so these figures depend on its size.", "In reality the 5f states of Pu are much changed by spin–orbit coupling and by correlation, which are left out, so their figures are only a rough guide.", "The shares of the highest filled and the lowest empty state are means over any states that are degenerate with them. Those within 0.3 eV can differ, since a flatter band nearby can outweigh that state.", "The rest of the states lies in shells that aren't named, such as most elements' outer s, or in no orbital, as between the atoms. Most metals' empty p shells aren't projected on, so their neighbours' counts and shares take in part of that weight.", "The d shell of Pu is wide enough to take in part of the neighbours' states, so its weight in the filled states can be too high.", "These states are calculated without spin–orbit coupling, which would split Rb 4p.", "The remaining notes are on the crystal's structure and ground state.", "With spin–orbit coupling a gap in r²SCAN+U is usually too narrow, so it needn't be nearer the real one than the gap without.", "r²SCAN+U can choose the wrong magnetic order, or give one to a crystal that really has none."], "caution": "The crystal's structure or ground state is in some doubt; see the notes after the results.", "values": {"filled_shells": {"Rb 4p": {"electrons_per_atom": 6.0, "centre_eV": -11.18, "lower_mark_eV": -11.4, "upper_mark_eV": -10.9}, "Pu 6d": {"electrons_per_atom": 1.0, "centre_eV": -5.5, "lower_mark_eV": -7.5, "upper_mark_eV": -5.2}, "Pu 5f": {"electrons_per_atom": 5.2, "centre_eV": -0.38, "lower_mark_eV": -2.9, "upper_mark_eV": 0.0}, "F 2p": {"electrons_per_atom": 5.7, "centre_eV": -5.0, "lower_mark_eV": -5.7, "upper_mark_eV": -4.5}}, "shares_within_0.3_eV_of_the_valence_band_top_percent": {"Pu 5f": 95, "F 2p": 4, "the rest": 1}, "shares_within_0.3_eV_of_the_conduction_band_bottom_percent": {"Pu 5f": 92, "F 2p": 5, "the rest": 3}, "shares_of_the_highest_filled_state_percent": {"Pu 5f": 99}, "shares_of_the_lowest_empty_state_percent": {"Pu 5f": 93, "F 2p": 5, "the rest": 2}, "other_spins_edge_below_the_valence_band_top_eV": 4.39, "other_spins_edge_above_the_conduction_band_bottom_eV": 0.15, "top_and_bottom_have_opposite_spins": false}, "structure": {"cell": {"a": 6.673, "b": 6.918, "c": 11.541, "beta": 124.71}, "sites": [["Rb", "2a", 0, 0, 0], ["Rb", "4e", 0.2256, 0.0527, 0.7477], ["Pu", "2d", 0.5, 0, 0.5], ["F", "4e", 0.1728, 0.1854, 0.4406], ["F", "4e", 0.2485, 0.7367, 0.4252], ["F", "4e", 0.4002, 0.0651, 0.2756]], "relaxed_in": "r²SCAN+U (U = 1 eV on Pu)", "starting_structure": "a calculated one from the Alexandria database"}, "ground_state": {"method": "r²SCAN+U", "program": "dft", "energy_above_hull_meV_per_atom": 32, "magnetic_order": "ferromagnetic", "kind_of_order_is_decided_in_this_method": false}, "notes_on_the_results": {"notes": ["The highest energy at which Rb 4p holds most of the states is −10.82 eV, and the next band begins 4.85 eV above that.", "The remaining notes are on the crystal's structure and ground state.", "The ground state's moments on plutonium are the spins alone, without the orbital moments that spin–orbit coupling brings. The real moments on plutonium, and their order, may be quite different, or they may vanish.", "The magnetic order is undecided, since the lowest states are too close to rank with confidence.", "The electrons with a U may settle in several states, and this is the lowest that a search found in this cell."]}, "run_times": {"this_property": ["r²SCAN+U single point with density of states (20 atoms, 48 k-points, 432-point k-mesh for the density of states, spin-polarised): 2.8 min on 16 vCPUs (Intel Xeon)."]}}